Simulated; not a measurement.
{"formula": "Sr2NiRuIn4", "space_group": "Amm2", "property": "orbital make-up of the electronic states", "method": {"name": "r²SCAN, with Löwdin's projections of the states", "program": "our DFT code", "known_error": "In our tests on 61 crystals, our DFT code and VASP agreed within 0.05 eV on a centre and 1 point on a share nine times in ten, but another choice of orbitals often changes a share by 10 to 60% of itself, and typically moves a centre by 0.1 eV, or by 0.3 for an early metal's d and 0.7 for a metal's p."}, "notes": ["Our DFT code projects the states on free atoms' orbitals, made orthogonal by Löwdin's method, and our own script averages over energy, so counts and shares are approximate.", "A shell's centre is the mean energy of the middle 80% of its filled states, over all its element's atoms, and its marks are the means around their 10% and 90% points. Its count includes its share of the bonds, so a formally empty shell has one too.", "Energies are from the Fermi level, and states are counted down to −12 eV, or −17 for In 5s and In 5p. A shell may have gaps between its marks, so its centre is a mean and needn't be a level. Weight in a distant band can pull a mark far out, and the centre too.", "Densities of states are of both spins, and are converged to about 5%, except beside narrow peaks and in dips. Those at the Fermi level are averaged over about 0.1 eV, so beside a steep edge they take in its tail.", "The rest of the states lies in shells that aren't named, such as most elements' outer s, or in no orbital, as between the atoms. Most metals' empty p shells aren't projected on, so their neighbours' counts and shares take in part of that weight.", "The empty d shell of Sr is projected on for the shares, and not for the counts.", "The d shell of Sr is wide enough to take in part of the neighbours' states, so its weight at the Fermi level can be too high.", "These states are calculated without spin–orbit coupling, which would split In 5p."], "values": {"filled_shells": {"Ni 3d": {"electrons_per_atom": 9.0, "centre_eV": -1.42, "lower_mark_eV": -2.2, "upper_mark_eV": -0.8}, "Ru 4d": {"electrons_per_atom": 7.7, "centre_eV": -1.44, "lower_mark_eV": -3.1, "upper_mark_eV": -0.5}, "In 5s": {"electrons_per_atom": 1.3, "centre_eV": -5.6, "lower_mark_eV": -7.9, "upper_mark_eV": -2.1}, "In 5p": {"electrons_per_atom": 2.3, "centre_eV": -2.47, "lower_mark_eV": -6.0, "upper_mark_eV": -0.4}}, "states_at_the_fermi_level_per_eV_per_atom": 0.59, "mean_states_per_eV_per_atom_in_ranges_from_the_fermi_level": {"−1.5 to 0 eV": 1.21, "−0.3 to 0 eV": 0.64, "0 to 0.3 eV": 0.57, "0 to 1.5 eV": 0.44}, "shares_at_the_fermi_level_percent": {"In 5p": 38, "Ru 4d": 27, "Sr 4d": 16, "Ni 3d": 9, "In 5s": 4, "the rest": 7}, "states_at_the_fermi_level_per_eV_per_atom_of_its_element": {"Sr 4d": 0.37, "Ni 3d": 0.42, "Ru 4d": 1.28, "In 5s": 0.047, "In 5p": 0.45}}, "structure": {"cell": {"a": 7.832, "b": 4.376, "c": 11.196}, "sites": [["Sr", "2a", 0, 0, 0], ["Sr", "2b", 0.5, 0, 0.1091], ["Ni", "2a", 0, 0, 0.2732], ["Ru", "2b", 0.5, 0, 0.834], ["In", "4c", 0.1904, 0, 0.7152], ["In", "4c", 0.301, 0, 0.3929]], "relaxed_in": "r²SCAN", "starting_structure": "a calculated one from the Open Quantum Materials Database"}, "ground_state": {"method": "r²SCAN", "program": "our DFT code", "energy_above_hull_meV_per_atom": 129, "magnetic_order": "none"}, "notes_on_the_results": {"notes": ["Within 1.5 eV of the Fermi level the density of states, per eV and atom and averaged over about 0.1 eV, is highest (2.56) at −1.35 eV. It stays above half of that from −1.68 to −0.98 eV, which reaches beyond those 1.5 eV. Within 1.5 eV of the Fermi level it is lowest (0.32) at +1.45 eV."]}, "run_times": {"this_property": ["Our DFT code, r²SCAN single point with density of states, 2 runs (8 atoms, 405 k-points, 2,304-point k-mesh for the density of states): 71 to 94 s each on 16 vCPUs (Intel Xeon).", "Of these, the runs added for the analysis of the shells (methods run: r²SCAN) used 19 vCPU-minutes.", "Of these, the runs added for the analysis of the Fermi level (methods run: r²SCAN) used 25 vCPU-minutes.", "A calculation may also rest on runs that weren't added for it."]}}